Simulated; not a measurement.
{"formula": "InAl4Sb5", "space_group": "Imm2", "property": "lattice thermal conductivity", "of": {"temperature_K": 300}, "method": {"name": "the phonons' Boltzmann equation with three-phonon, four-phonon and isotope scattering, and wave-like tunnelling between branches, on forces from r²SCAN+rVV10", "program": "The DFT code, phono3py 4.13 and FourPhonon 1.3, with our own scripts for the force constants", "known_error": "In our test of r²SCAN near 300 K on 44 crystals that are bonded in three dimensions, it lay typically 13% above single crystals' measured values and 50% above polycrystals', and one in ten was off by a factor of 2."}, "notes": ["In and Al are ordered here on sites with like surroundings, over which a real sample may mix them at random. The conductivity is the ordered model's. Scattering by disorder is left out, so the disordered alloy's may be several times lower, above all where it mixes unlike masses.", "The conductivity is a mean over directions, for the perfect lattice as it is at 0 K, whether or not that survives to this temperature.", "The force constants were fitted to the forces in 142 randomly displaced supercells, with Born charges found by perturbation theory with r²SCAN.", "The strongest bonds set the cubic forces' share, which says little of a loosely held atom.", "The carriers' medians are weighted by the heat that each mode carries, and that of the free path needn't be the product of the other two. These medians follow whichever modes still carry the heat, so more scattering can raise them.", "Branches are counted from the lowest at each wavevector.", "The phonons' mesh has 990 wavevectors, and a listed mode's share of the heat is that of all its equivalent wavevectors together. The modes nearest Γ also stand for the longer waves that the mesh misses, so their shares, and those of the lowest frequencies, depend on the mesh.", "Tunnelling between branches is in the conductivity, and is left out of the shares of the heat and of the medians.", "The grains' walls are taken to scatter every phonon. The values by axis within one grain have the bulk crystal's tunnelling.", "An element's sites are numbered in the order in which the structure lists them.", "Wavevectors q are in the reciprocal axes of the conventional cell. After ≡ comes the shortest equivalent one.", "The values leave out spin–orbit coupling.", "The remaining notes are on the crystal's structure and ground state.", "The gap in r²SCAN+rVV10 is typically 20 to 30% too narrow, by our tests.", "With spin–orbit coupling a gap in r²SCAN+rVV10 is usually too narrow, so it needn't be nearer the real one than the gap without."], "structure": {"cell": {"a": 4.401, "b": 22.021, "c": 6.23}, "sites": [["In", "2a", 0, 0, 0], ["Al", "4d", 0, 0.2021, 0.0005], ["Al", "4d", 0, 0.3975, 0.9989], ["Sb", "2b", 0, 0.5, 0.2244], ["Sb", "4d", 0, 0.1053, 0.2564], ["Sb", "4d", 0, 0.3, 0.2548]], "relaxed_in": "r²SCAN+rVV10", "starting_structure": "a calculated one, made by putting other elements into a structure from the Materials Project or the Crystallography Open Database and relaxing it with the learned potential PET-OMat"}, "values": {"conductivity_W_per_m_K": 19, "conductivity_by_axis_W_per_m_K": {"a": 24, "b": 16, "c": 18}, "isotopically_pure_conductivity_W_per_m_K": 20, "conductivity_in_100_nm_grains_W_per_m_K": 6.3, "conductivity_by_axis_within_one_100_nm_grain_W_per_m_K": {"a": 9.1, "b": 4.0, "c": 5.7}, "frequency_below_which_heat_is_carried_in_100_nm_grains_cm-1": {"50%": 69, "90%": 123}, "percent_of_heat_by_the_lowest_three_branches_in_100_nm_grains": 31, "lattice_thermal_diffusivity_mm2_per_s": 15, "isochoric_heat_capacity_MJ_per_m3_K": 1.27, "heat_carriers": {"median_free_path_nm": 520, "median_speed_km_per_s": 2.3, "median_lifetime_ps": 230, "percent_of_heat_capacity_that_carries_half_the_heat": 0.66}, "frequency_below_which_heat_is_carried_cm-1": {"50%": 33, "90%": 89}, "percent_of_heat_by_frequency_cm-1": {"0 to 20": 18, "20 to 40": 42, "40 to 60": 13, "60 to 80": 12, "80 to 100": 7, "100 to 120": 4, "over 120": 4}, "percent_of_heat_by_branch": {"1": 25, "2": 24, "3": 18, "4": 4, "5": 2, "6": 3, "7 to 30": 23}, "modes_that_carry_the_most_heat": [{"branch": 3, "at": "q = (1/15, 0, 0)", "equivalent_wavevectors": 2, "frequency_cm-1": 23, "speed_km_per_s": 4.4, "lifetime_ps": 520, "percent_of_heat": 2.7}, {"branch": 3, "at": "q = (0, 1/3, 0)", "equivalent_wavevectors": 2, "frequency_cm-1": 23, "speed_km_per_s": 4.5, "lifetime_ps": 490, "percent_of_heat": 2.6}, {"branch": 3, "at": "q = (1/15, 1/3, 0)", "equivalent_wavevectors": 4, "frequency_cm-1": 30, "speed_km_per_s": 4.0, "lifetime_ps": 340, "percent_of_heat": 2.5}, {"branch": 3, "at": "q = (0, 1/3, 1/11)", "equivalent_wavevectors": 4, "frequency_cm-1": 33, "speed_km_per_s": 4.6, "lifetime_ps": 260, "percent_of_heat": 2.4}, {"branch": 3, "at": "q = (1/15, 0, 1/11)", "equivalent_wavevectors": 4, "frequency_cm-1": 33, "speed_km_per_s": 4.3, "lifetime_ps": 240, "percent_of_heat": 2.0}, {"branch": 1, "at": "q = (1/15, 1/3, 0)", "equivalent_wavevectors": 4, "frequency_cm-1": 19, "speed_km_per_s": 2.5, "lifetime_ps": 670, "percent_of_heat": 2.0}, {"branch": 2, "at": "q = (1/15, 1/3, 1/11)", "equivalent_wavevectors": 8, "frequency_cm-1": 24, "speed_km_per_s": 2.6, "lifetime_ps": 340, "percent_of_heat": 1.9}, {"branch": 3, "at": "q = (0, 0, 1/11)", "equivalent_wavevectors": 2, "frequency_cm-1": 20, "speed_km_per_s": 4.2, "lifetime_ps": 430, "percent_of_heat": 1.9}], "heat_capacity_weighted_anharmonic_linewidth_percent_of_frequency": 0.36, "cubic_forces_at_classical_thermal_displacements_percent_of_harmonic": 17, "four_phonon_percent_of_heat_carrying_phonons_scattering": 14, "tunnelling_percent_of_conductivity": 1}, "ground_state": {"method": "r²SCAN+rVV10", "program": "dft", "energy_above_hull_meV_per_atom": 3, "magnetic_order": "none"}, "notes_on_the_results": {"notes": ["The conductivity would be 22% higher without four-phonon scattering, and unchanged in the relaxation-time approximation.", "Our own correction for the longest sound waves, which phono3py's mesh samples poorly, gives 13% of the conductivity.", "By the fitted force constants, the lowest optical mode at Γ is 43 cm⁻¹, moving the atoms mostly along a, with 57% of its kinetic energy on Sb (32% on Sb1 and 19% on Sb3) and 38% on In; and the lowest mode of the waves that double the cell, at the zone-boundary point q = (0, 0, 1) ≡ (0, 1, 0), is 28 cm⁻¹, moving the atoms mostly along a, with 60% of its kinetic energy on Sb (33% on Sb1 and 23% on Sb2) and 34% on In. Under 40 cm⁻¹ the fit can be off by tens of cm⁻¹, and can hide a weak instability.", "A separate calculation of its harmonic spectrum, by frozen waves, found no imaginary mode at its own wavevectors."]}, "run_times": {"this_property": ["Drawing of randomly displaced supercells: 1 s on 4 vCPUs (AMD EPYC).", "r²SCAN+rVV10 single point, 146 runs: from 8 s (30 atoms, 8 k-points) to 24 s (50 atoms, 2×2×2 k-mesh) on 16 vCPUs (AMD EPYC), summing to 33 min.", "r²SCAN DFPT permittivity and Born charges with their ground state (10 atoms, 80 k-points, 280-point k-mesh for the density and further k-points of its own for the field's response): 1.8 min on 16 vCPUs (AMD EPYC).", "phono3py and FourPhonon, phonon Boltzmann transport with three-phonon scattering and randomly sampled four-phonon processes, after a fit of force constants to given forces (10 atoms, 990 three-phonon q-points): 3.7 min on 16 vCPUs (Intel Xeon).", "Together these used 10 vCPU-hours."]}}